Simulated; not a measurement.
{"formula": "Ac4O2Se3F2", "space_group": "P-3m1", "property": "band gap", "method": {"name": "HSE06, without phonons or spin–orbit coupling, but for the values that name the coupling", "program": "dft", "known_error": "In our tests on 150 semiconductors to which it gave 1 to 4 eV, HSE06 missed the measured gap by 0.3 eV on average, and was up to about 1 eV too narrow in ionic ones."}, "notes": ["The change that spin–orbit coupling makes to the gap is from HSE06 made self-consistent with it.", "In our tests on 16 gaps under 4 eV, HSE06 with the coupling was 0.2 eV narrower than measured on average, and it can be 1 eV narrower in an ionic crystal."], "values": {"band_gap_eV": 3.29, "gap_type": "indirect", "valence_top_at": "A", "conduction_bottom_at": "Γ", "least_direct_gap_eV": 3.33, "least_direct_gap_at": "Γ", "band_gap_with_spin_orbit_eV": 3.09, "least_direct_gap_with_spin_orbit_eV": 3.14}, "structure": {"cell": {"a": 4.325, "c": 15.806}, "sites": [["Ac", "2d", "1/3", "2/3", 0.1344], ["Ac", "2d", "1/3", "2/3", 0.5985], ["O", "2d", "1/3", "2/3", 0.443], ["Se", "1a", 0, 0, 0], ["Se", "2c", 0, 0, 0.269], ["F", "2d", "1/3", "2/3", 0.8654]], "relaxed_in": "r²SCAN", "starting_structure": "a calculated one from the Alexandria database"}, "ground_state": {"method": "r²SCAN", "program": "dft", "energy_above_hull_meV_per_atom": 8, "band_gap_eV": 2.8, "band_gap_with_spin_orbit_eV": 2.63, "magnetic_order": "none"}, "notes_on_the_results": {"notes": ["At their nearest, the two edges' k-points lie 0.20 Å⁻¹ apart."]}, "run_times": {"this_property": ["HSE06 single point with band energies, 2 runs (11 atoms): 14 s (36 k-points, bands at 1 k-point) and 20 s (54 k-points, bands at 2 k-points) on 32 vCPUs.", "HSE06+SOC single point with band energies (11 atoms, 36 k-points, bands at 1 k-point): 2.4 h on 8 vCPUs (Intel Xeon).", "Together these used 19 vCPU-hours."]}}